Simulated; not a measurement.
{"formula": "ThTi2O6", "space_group": "C2/c", "property": "spin–orbit splittings at the band edges", "method": {"name": "r²SCAN with spin–orbit coupling", "program": "dft", "known_error": "In our tests on 11 semiconductors with no atom heavier than tellurium, r²SCAN's split-off energies were typically 5% under the measured ones (in Carrier and Wei, arXiv:cond-mat/0403409), while its gaps are usually too narrow, and its spin splittings have had only one test against measurement (Sakano et al., arXiv:1205.3005)."}, "notes": ["The bands, and so the gap, were made self-consistent with spin–orbit coupling, with no atom moved.", "The crystal has an inversion, which with time reversal keeps every level twofold, so no band's spins are split.", "Coordinates of k are in the reciprocal axes of the conventional cell.", "The remaining notes are on the crystal's structure and ground state.", "In a wide-gap oxide of Ti, V, Nb, Ta, Mo or W, the gap in r²SCAN is typically 0 to 15% below the measured edge of absorption, by our tests."], "values": {"r²SCAN_gap_without_the_coupling_eV": 3.66, "r²SCAN_gap_with_the_coupling_eV": 3.63, "valence_top_at": "near k = (0.92, 0, −0.22)", "conduction_bottom_at": "near k = (0.42, 0, −0.4)", "valence_spin_splitting_meV": 0, "valence_spin_splitting_coefficient_α_eV_Å": 0, "conduction_spin_splitting_meV": 0, "conduction_spin_splitting_coefficient_α_eV_Å": 0}, "structure": {"cell": {"a": 10.824, "b": 8.594, "c": 5.199, "beta": 115.1}, "sites": [["Th", "4e", 0, 0.1904, 0.25], ["Ti", "8f", 0.2308, 0.4182, 0.9409], ["O", "8f", 0.1369, 0.0413, 0.6524], ["O", "8f", 0.1406, 0.2577, 0.0317], ["O", "8f", 0.1395, 0.411, 0.5326]], "relaxed_in": "r²SCAN", "starting_structure": "a measured one from the Crystallography Open Database"}, "ground_state": {"method": "r²SCAN", "program": "dft", "energy_above_hull_meV_per_atom": 2, "magnetic_order": "none"}, "notes_on_the_results": {"notes": ["Without the coupling, neither edge is a threefold level that lies clear of the other bands, so no split-off energy is given."]}, "run_times": {"this_property": ["r²SCAN+SOC single point with band energies (18 atoms, 45 k-points, with a search for the band edges over many further k-points): 13 s on 16 vCPUs (AMD EPYC)."]}}